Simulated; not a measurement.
{"formula": "Ca3BiN", "space_group": "Pm-3m", "property": "point defect", "of": {"defect": "interstitial N"}, "method": {"name": "HSE06 supercell at one k-point, with the atoms held where r²SCAN left them after a search in PBEsol, and corrected for its size", "program": "VASP 6.6.1, with our DFT code for the band gap and the permittivities, our DFT code for the step to the valence-band top, and pydefect 0.10.1 for the correction", "known_error": "This sort of defect wasn't checked systematically, but donors' levels deeper than 0.1 eV were 0.3 eV from measured ones on average, and anion vacancies' 0.5 eV; it binds localised holes less deeply than our study in r²SCAN, by up to 2 eV in the widest gaps. Any check of this hybrid's levels against measurement, here or in the notes, used r²SCAN's step from the supercell's highest filled level to the valence-band top. None was repeated with the hybrid's own step, which is used here. That step is calculated in our DFT code, and is taken to be the same in VASP."}, "notes": ["Each charge's spin was chosen at a k-point that splits degenerate levels, and in PBEsol unless another came close there, so a higher one may be the true one. Only its likeliest places were calculated, so a lower one may have been missed. Only the nearest neighbours are listed, so longer bonds may be left out.", "The remaining notes are on the crystal's structure and ground state.", "The ground state's two gaps alone don't show whether spin–orbit coupling has inverted the bands.", "Without spin–orbit coupling, the gap in r²SCAN of a compound of Pb, Bi or Po can be far wider than the real one, as it is in PbTe and Bi₂Te₃.", "With spin–orbit coupling a gap in r²SCAN is usually too narrow, unless the bands are inverted, so it needn't be nearer the real one than the gap without."], "caution": "Some of these results are doubtful; see the notes after them.", "values": {"host_band_gap_eV": 1.05, "stable_charges": [1, 0, -1], "transition_levels": [{"charges": "+1/0", "above_valence_band_eV": 0.39, "below_conduction_band_eV": 0.66}, {"charges": "0/-1", "above_valence_band_eV": 0.59, "below_conduction_band_eV": 0.46}]}, "structure": {"cell": {"a": 4.885}, "sites": [["Ca", "3c", 0, 0.5, 0.5], ["Bi", "1a", 0, 0, 0], ["N", "1b", 0.5, 0.5, 0.5]], "relaxed_in": "r²SCAN", "starting_structure": "a measured one from the Crystallography Open Database"}, "ground_state": {"method": "r²SCAN", "program": "our DFT code", "energy_above_hull_meV_per_atom": 0, "magnetic_order": "none"}, "notes_on_the_results": {"notes": ["Charges from +3 to −3 were calculated, in a supercell of 50 atoms whose images lie 10.9 Å apart. There, at one mean-value k-point, away from Γ, VASP relaxed 23 defect structures with PBEsol, and then, with r²SCAN, the best at each charge that the defect held. A relaxation stops, often at its first step in the second functional, once it is predicted to gain under 4 meV more in the first or 8 meV in the second, and that gain is counted. One that runs out of steps may have up to 50 meV left. The size correction (after Kumagai and Oba) uses a static permittivity of 24.", "VASP then ran HSE06 on four of the defect's structures and on the perfect cell, with the atoms held. Those are the states that were stable in r²SCAN or might become so, and the hybrid hasn't tested any other charge. The valence-band top is the perfect cell's highest level, moved by HSE06's own step from its k-point to the true top, and the gap of 1.1 eV is HSE06's by our DFT code. These values leave out spin–orbit coupling, which narrows the ground state's gap by 0.34 eV. The step from the perfect cell's highest filled level to the valence-band top is 0.53 eV, by two HSE06 runs in our DFT code on r²SCAN's structures: the perfect supercell at its one k-point, and the crystal's own cell on a k-mesh. Having only one k-point shifts that level, usually downwards through the exact exchange, and counting the step from it cancels that error.", "As the Fermi level rises through the gap, the defect's charge goes from +1 to 0, then −1. (+1/0) lies 0.39 eV above the valence-band top and 0.66 eV below the conduction-band bottom. (0/−1) lies 0.59 eV above the valence-band top and 0.46 eV below the conduction-band bottom.", "Counting from the valence-band top, the study from r²SCAN's energies, in the same gap, has (+1/0) unsettled at 0.36 eV; (0/−1) at 0.57 eV. That study's energy at a charge of 0 isn't plain r²SCAN's, whose self-interaction tends to spread a carrier. The trapped hole's energy is taken from its orbital, as calculated in the same structure without that carrier.", "At a charge of −1, it has 1 N at 1.39 Å. At a charge of 0, with one unpaired electron and 74% of the atoms' spin on two N, it has 1 N at 1.33 Å. At a charge of +1, with two unpaired electrons and 78% of the atoms' spin on two N, it has 1 N at 1.25 Å.", "At a charge of 0, HSE06 leaves a force of 1.1 eV/Å, net of any in the perfect cell, on an atom, so that state might gain up to some tenths of an eV by relaxing. With self-interaction taken out, the study in r²SCAN traps a hole 0.57 eV from the valence-band top, at a charge of 0. Methods can differ by half an eV or more on such a carrier, even on one structure.", "The charge 0 is stable by only 0.10 eV, which is within this method's error, so it may not be stable at all."]}, "run_times": {"this_property": ["Our DFT code, HSE06 single point (5 atoms, 128 k-points): 8 s on 16 vCPUs (AMD EPYC).", "Our DFT code, r²SCAN single point with band energies (5 atoms, 256 k-points, bands at 4 k-points): 8 s on 4 vCPUs (Intel Xeon).", "Our DFT code, r²SCAN DFPT Γ-point phonons, permittivity and Born charges with their ground state (5 atoms, 500 k-points, 2,916-point k-mesh for the density and further k-points of its own for the field's response): 59 s on 4 vCPUs (AMD EPYC 9R45).", "pydefect, finite-size charge corrections, 33 runs: 2 to 3 s each on 4 vCPUs, summing to 68 s.", "Our DFT code, HSE06 single point of the perfect supercell for the step to the valence-band top (50 atoms, 1 k-point): 37 s on 16 vCPUs (Intel Xeon).", "Our DFT code, HSE06 single point with band edges for the step to the valence-band top (5 atoms, 125 k-points): 11 s on 16 vCPUs (Intel Xeon).", "Its runs, timed or not, include those on the perfect crystal, and the semilocal search for the defect's structures."]}}